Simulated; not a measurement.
{"material": "amorphous Ta₆₇Bi₂₁Al₆W₆ oxide", "family": "optical oxide films and glasses", "design": {"base": "Ta", "second": "Al", "second_percent": 6, "third": "W", "third_percent": 6, "fourth": "Bi", "fourth_percent": 21}, "nominal_atomic_percent": {"Al": 1.84, "Bi": 6.44, "O": 69.33, "Ta": 20.55, "W": 1.84}, "method": "One cell of this glass, which learned potentials quenched from the melt and DFT then relaxed. One cell's values scatter about the glass's. Springs kept the hot anions from pairing. So fast a quench leaves more disorder than a real glass has, and the composition may really crystallise or unmix. VASP then calculated the cells in r²SCAN+rVV10 at one k-point, without spin. A cell counts as relaxed if no force is over 0.15 eV/Å. A learned potential proposes how the ions follow a strain or a field, and directions in which it slides are pinned. That can leave one cell's modulus a fifth too high. The moduli are Voigt's averages, an upper bound. Neighbours are counted within 1.32 times the cation's usual distance to its three nearest anions, and their means are over the cations. The mean bond length averages each kind of bond's median. The formation energy is from the elements' crystals and molecules, whose runs had their own cutoff and k-meshes, with no correction. The electrons' responses are plain r²SCAN's. ε∞ and the Born charges are from our DFT code, by perturbation theory on a 3×3×3 mesh, and the ions' part of κ from its r²SCAN+rVV10 forces at one k-point. For the charges and the ions' part, our DFT code first relaxed each cell's atoms and volume again, in r²SCAN+rVV10. ε∞, the other values and any relaxed structure shown are of the cells as VASP had relaxed them. The spectrum is VASP's, of independent electrons on a 2×2×2 mesh, with the empty bands raised by HSE06's shift. Tauc's line is fitted where α is 30,000 to 200,000 per cm, and no gap is given where it ends well below the cells' lowest transitions. The index is at 633 nm, from our DFT code's ε∞, with that spectrum's dispersion.", "check_against_measurements": {"summary": "Against measurements on dense films and bulk glasses of oxides and oxynitrides, this method's mean error, and its root-mean-square error in a change, were: density 1% low and 5% (45 cases); Young's modulus 18% low and 21% (29 cases); index 1% high and 3% (34 cases); dielectric constant κ 3% low and 37% (76 cases); Tauc gap 13% low and 23% (31 cases, and 1 with no value). Over amorphous materials of all sorts, they were 1% high and 2% for 50 bond lengths, and 1% high and 13% for 53 coordination numbers. No formation energy or thermal conductivity was compared. Those cases had ε∞, the Born charges and the forces from VASP, so the index and κ with our DFT code's haven't been compared with measurements.", "properties": {"density": {"bar": "met", "least_change_taken_as_resolved": "12%"}, "Young's modulus": {"bar": "missed, with an error in a change of 21% (23% among films), against a bar of 11% and 64% for predicting no change", "least_change_taken_as_resolved": "26%"}, "refractive index": {"bar": "missed, with an error in a change of 4.1% among films, against a bar of 3.5% and 19% for predicting no change", "least_change_taken_as_resolved": "7%"}, "dielectric constant κ": {"bar": "missed, with an error in a change of 37% (45% among films), against a bar of 15% and 90% for predicting no change", "least_change_taken_as_resolved": "57%"}, "Tauc gap": {"bar": "missed, with an error in a change of 23%, against a bar of 9% and 39% for predicting no change", "least_change_taken_as_resolved": "26%"}, "mean bond length": {"bar": "missed, with an error in a change of 2.7% among films, against a bar of 2% and 22% for predicting no change", "least_change_taken_as_resolved": "4%"}, "mean coordination number": {"bar": "missed, with an error in a change of 13% (15% among films), against a bar of 10% and 69% for predicting no change", "least_change_taken_as_resolved": "17%"}}}, "atoms_in_the_cell": {"Al": 2, "Bi": 6, "O": 68, "Ta": 20, "W": 2}, "density_g_per_cm3": 7.733, "youngs_modulus_gpa": 79.617, "mean_coordination": 5.633, "mean_bond_length_angstrom": 2.033, "formation_energy_ev_per_atom": -2.71, "static_dielectric_constant": 23.971, "refractive_index": 2.162, "tauc_gap_ev": 4.331, "bulk_modulus_gpa": 65.128, "shear_modulus_gpa": 30.71, "electronic_dielectric_constant": 4.462, "hse06_gap_between_levels_at_gamma_ev": 4.363, "failures": [], "structure_from_the_learned_potential": {"cubic_cell_side_angstrom": 11.152, "positions_angstrom": {"Al": [[6.069, 10.842, 6.066], [11.04, 10.476, 8.212]], "Bi": [[3.325, 1.408, 4.743], [4.633, 6.322, 10.587], [7.011, 3.346, 5.139], [11.071, 10.373, 1.915], [7.894, 7.651, 1.505], [1.174, 5.282, 9.347]], "O": [[2.315, 5.734, 0.258], [2.901, 1.866, 8.904], [10.489, 5.276, 10.916], [10.154, 10.236, 6.445], [6.19, 4.678, 10.54], [5.771, 9.199, 6.675], [3.36, 5.436, 8.743], [8.483, 3.583, 10.15], [3.121, 0.15, 11.082], [6.892, 2.869, 1.411], [1.796, 3.821, 7.371], [7.948, 1.77, 3.932], [10.709, 6.223, 6.121], [3.906, 10.338, 8.805], [8.345, 5.342, 1.099], [5.646, 10.999, 4.405], [2.429, 5.841, 5.868], [3.911, 3.319, 5.643], [0.673, 4.045, 1.629], [2.76, 2.713, 3.085], [9.829, 0.589, 8.506], [11.11, 7.104, 1.378], [1.218, 9.44, 7.508], [7.485, 10.22, 9.112], [3.292, 8.088, 7.926], [5.079, 0.885, 6.905], [1.562, 1.445, 5.985], [8.802, 1.249, 11.12], [2.735, 10.179, 5.242], [4.925, 6.259, 6.471], [4.454, 4.537, 1.534], [8.134, 7.28, 10.489], [7.275, 0.267, 1.629], [8.262, 10.12, 3.813], [0.531, 0.883, 0.771], [6.789, 9.309, 0.7], [1.03, 7.956, 4.689], [4.755, 10.333, 1.966], [2.123, 5.575, 3.124], [10.038, 1.825, 5.599], [10.502, 5.843, 3.451], [2.545, 2.932, 0.262], [0.014, 10.644, 4.335], [5.268, 3.884, 7.8], [9.946, 9.161, 8.709], [2.168, 10.79, 2.437], [6.406, 8.341, 3.212], [7.837, 2.424, 8.014], [9.435, 9.748, 0.323], [1.37, 7.537, 9.724], [8.26, 7.812, 6.937], [7.725, 5.229, 8.365], [1.188, 10.981, 9.339], [10.293, 3.438, 7.679], [0.625, 4.035, 4.886], [9.805, 0.751, 2.788], [6.082, 6.575, 1.235], [0.174, 2.55, 9.838], [1.354, 9.411, 0.138], [10.028, 6.083, 8.658], [6.616, 4.612, 3.484], [7.828, 10.964, 6.28], [8.372, 4.823, 5.725], [3.576, 8.625, 10.755], [2.707, 8.234, 1.967], [9.457, 3.413, 2.249], [5.776, 1.838, 9.69], [5.794, 7.394, 8.912]], "Ta": [[7.931, 10.581, 10.994], [8.755, 5.611, 10.087], [0.973, 6.005, 4.591], [1.609, 1.536, 10.593], [3.488, 4.642, 6.911], [1.092, 9.598, 5.558], [9.542, 2.35, 9.048], [8.545, 9.573, 7.623], [9.074, 6.046, 6.957], [9.363, 0.255, 4.766], [2.305, 9.32, 9.384], [1.566, 7.479, 0.637], [0.388, 2.885, 6.255], [6.346, 4.669, 1.655], [10.291, 5.057, 1.762], [8.467, 1.883, 1.86], [2.581, 4.069, 1.894], [6.615, 3.529, 8.994], [4.441, 0.958, 8.676], [6.504, 10.114, 2.967]], "W": [[3.19, 9.984, 1.245], [4.945, 7.759, 7.421]]}}, "structure_relaxed_by_dft": {"cubic_cell_side_angstrom": 11.108, "positions_angstrom": {"Al": [[6.046, 10.788, 6.051], [10.999, 10.437, 8.15]], "Bi": [[3.308, 1.378, 4.742], [4.576, 6.297, 10.577], [6.952, 3.287, 5.189], [11.0, 10.33, 1.879], [7.866, 7.675, 1.543], [1.074, 5.221, 9.285]], "O": [[2.274, 5.712, 0.267], [2.923, 1.851, 8.832], [10.401, 5.242, 10.895], [10.122, 10.192, 6.397], [6.31, 4.77, 10.488], [5.789, 9.139, 6.627], [3.351, 5.354, 8.755], [8.465, 3.541, 10.132], [3.162, 0.163, 10.984], [6.863, 2.904, 1.359], [1.762, 3.808, 7.344], [7.861, 1.734, 3.89], [10.745, 6.098, 6.15], [3.903, 10.244, 8.72], [8.293, 5.358, 1.156], [5.605, 11.008, 4.399], [2.464, 5.813, 5.854], [3.942, 3.273, 5.661], [0.658, 3.988, 1.641], [2.825, 2.706, 3.055], [9.819, 0.613, 8.428], [10.995, 7.104, 1.379], [1.213, 9.382, 7.465], [7.429, 10.186, 9.044], [3.256, 8.003, 7.876], [5.096, 0.874, 6.922], [1.496, 1.378, 6.004], [8.789, 1.247, 11.065], [2.77, 10.125, 5.219], [4.948, 6.179, 6.478], [4.431, 4.556, 1.424], [8.094, 7.295, 10.477], [7.222, 0.311, 1.597], [8.257, 10.086, 3.74], [0.523, 0.888, 0.71], [6.73, 9.318, 0.727], [1.023, 7.926, 4.671], [4.714, 10.33, 1.962], [2.137, 5.567, 3.104], [9.942, 1.862, 5.55], [10.48, 5.838, 3.47], [2.55, 2.94, 0.229], [0.024, 10.616, 4.286], [5.241, 3.808, 7.841], [9.902, 9.136, 8.67], [2.127, 10.751, 2.391], [6.363, 8.351, 3.234], [7.815, 2.417, 7.97], [9.366, 9.705, 0.316], [1.335, 7.488, 9.681], [8.273, 7.735, 6.881], [7.709, 5.18, 8.317], [1.197, 10.936, 9.267], [10.217, 3.51, 7.629], [0.702, 3.97, 4.823], [9.789, 0.79, 2.764], [6.037, 6.592, 1.279], [0.229, 2.589, 9.732], [1.353, 9.386, 0.114], [9.961, 6.076, 8.676], [6.487, 4.555, 3.527], [7.806, 10.917, 6.231], [8.333, 4.801, 5.657], [3.576, 8.585, 10.694], [2.688, 8.194, 1.929], [9.388, 3.429, 2.3], [5.802, 1.781, 9.748], [5.764, 7.396, 8.903]], "Ta": [[7.874, 10.571, 10.927], [8.634, 5.598, 10.084], [0.997, 5.974, 4.604], [1.642, 1.533, 10.515], [3.492, 4.607, 6.928], [1.101, 9.578, 5.518], [9.528, 2.358, 9.009], [8.503, 9.511, 7.563], [9.064, 5.957, 6.943], [9.328, 0.262, 4.73], [2.29, 9.26, 9.313], [1.501, 7.439, 0.618], [0.373, 2.877, 6.222], [6.319, 4.69, 1.693], [10.25, 5.041, 1.783], [8.41, 1.898, 1.866], [2.57, 4.07, 1.88], [6.598, 3.455, 9.026], [4.457, 0.915, 8.692], [6.464, 10.119, 2.953]], "W": [[3.172, 9.931, 1.216], [4.934, 7.713, 7.39]]}}, "run_times": ["r²SCAN response to a field in our DFT code, 8 runs (98 to 100 atoms): 42 to 51 s each on one H100.", "r²SCAN+rVV10 relaxation in our DFT code, 4 runs (98 to 100 atoms): 71 to 258 s each on 8 vCPUs (AMD EPYC, Intel Xeon).", "r²SCAN+rVV10 force constants in our DFT code, along moves proposed by the learned potential PET-MAD-S 1.6, 4 runs (98 to 100 atoms): 147 to 359 s each on 8 vCPUs (AMD EPYC, Intel Xeon)."]}